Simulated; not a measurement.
{"formula": "Ca2LaPt", "space_group": "Cmcm", "property": "electric field gradients and quadrupole couplings", "method": {"name": "r²SCAN", "program": "dft", "known_error": "These runs use the DFT code's usual PAW data, as the ground state did."}, "notes": ["The gradients are for atoms at rest. Vzz is the tensor's principal value of largest size. A coupling is the size of eQVzz/h, for the isotope's tabulated quadrupole moment Q (Stone, IAEA, INDC(NDS)-0833, 2021).", "Spin–orbit coupling is left out, which can move the gradients at and beside Pt. In our tests it moved some heavy elements' by next to nothing, and Bi's in Bi₂Se₃ by over half.", "We haven't compared a gradient at Pt with measurement, so the known error doesn't cover it.", "The gradients are those of the magnetic state, whose order, uneven filling of the orbitals or slight distortion can give a site a gradient or an asymmetry that the structure's symmetry forbids. Where it makes a site's atoms differ, the largest is given. An NQR line leaves out the hyperfine field of that order, which would split it."], "caution": "Some of these results are doubtful; see the notes after them.", "structure": {"cell": {"a": 4.007, "b": 13.044, "c": 9.831}, "sites": [["Ca", "8f", 0, 0.1487, 0.0712], ["La", "4c", 0, 0.4184, 0.25], ["Pt", "4c", 0, 0.764, 0.25]], "relaxed_in": "r²SCAN", "starting_structure": "a calculated one from the Alexandria database"}, "values": {"sites": {"Ca": {"Vzz_1e21_V_per_m2": -0.68, "asymmetry": 0.74, "isotope": "43Ca", "quadrupole_coupling_size_MHz": 0.672, "highest_NQR_line_MHz": 0.136}, "La": {"Vzz_1e21_V_per_m2": 3.98, "asymmetry": 0.02, "isotope": "139La", "quadrupole_coupling_size_MHz": 19.8, "highest_NQR_line_MHz": 4.25}, "Pt": {"Vzz_1e21_V_per_m2": -31.1, "asymmetry": 0.47, "Vzz_axis": "along c"}}}, "ground_state": {"method": "r²SCAN", "program": "dft", "energy_above_hull_meV_per_atom": 40, "magnetic_order": "ferromagnetic", "kind_of_order_is_decided_in_this_method": false}, "notes_on_the_results": {"notes": ["By Löwdin's projections in the DFT code, Pt's d orbitals hold 9.06 electrons, and dxy + dx²−y² − (dxz + dyz)/2 − dz² is −0.07, with z along the axis of Vzz. These counts move charge from anions to cations, so they compare only between sites with like neighbours, and to about 0.03 electron. A positive imbalance makes Vzz more positive, but uneven p orbitals, which aren't counted, often outweigh it.", "The gradient at Pt is what is left of large parts that cancel.", "At Ca and La, a coarser mesh of k-points may change the gradient by up to a quarter, or by 0.04 × 10²¹ V/m² where it is small.", "The remaining notes are on the crystal's structure and ground state.", "The magnetic order is undecided, since a rougher run with opposed spins, which are slight within the atomic spheres, ended near or below parallel spins and wasn't followed up. DFT often gives a metal weak moments that the real one lacks, so this one's may not be real."]}, "run_times": {"this_property": ["r²SCAN single point with electric field gradients (8 atoms, 1,600 k-points, spin-polarised): 92 s on 16 vCPUs (AMD EPYC).", "r²SCAN single point with electric field gradients on a coarser k-mesh as a check (8 atoms, 800 k-points, spin-polarised): 2.0 min on 16 vCPUs (Intel Xeon).", "r²SCAN single point, 2 runs (8 atoms, 384 k-points, spin-polarised): 24 to 64 s each on 16 vCPUs (AMD EPYC).", "Together these used 81 vCPU-minutes."]}}